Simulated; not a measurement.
{"formula": "MgAuAl4Ge2", "space_group": "R-3m", "property": "relaxed structure and formation energy", "method": {"name": "r²SCAN", "program": "our DFT code", "known_error": "On alloys and other crystals with few anions or none in our tests, it missed measured formation enthalpies by 0.05 eV per atom and volumes by 1.5% on average. Its competing phases and elements may have used one too. Put on one zero, their energies agreed within 0.13 meV per atom in nine of ten, but about one magnetic run in fifty ended in another state."}, "notes": ["A learned potential took the relaxation's first steps, and DFT finished it. No distortion of lower symmetry was looked for, except any that an order of spins or orbitals brings, so the crystal may be unstable against one.", "The values with spin–orbit coupling rest on a further run, with no atom moved. All the others leave it out. In our tests on six compounds, our DFT code and VASP differed by 0.01 eV per atom on average in the coupling's effect on the formation energy.", "The hull is built from a list of measured and predicted phases of these elements, in the same method. Most of those were relaxed by a learned potential and then loosely by DFT, which in a few left the potential's cell as it was.", "In our tests the cohesive energies of 22 transition metals missed by 0.4 eV per atom on average, and a compound carries its elements' errors in proportion.", "The states at the Fermi level are averaged over about 0.1 eV.", "A label such as Al1 counts that element's sites, in the structure's order.", "The formation energy is relative to hcp Mg, fcc Au, fcc Al and diamond Ge.", "Our list of phases has no other structure of this formula, so none was compared."], "structure": {"cell": {"a": 4.143, "c": 30.96}, "sites": [["Mg", "3a", 0, 0, 0], ["Au", "3b", 0, 0, 0.5], ["Al", "6c", 0, 0, 0.1962], ["Al", "6c", 0, 0, 0.4154], ["Ge", "6c", 0, 0, 0.2804]], "relaxed_in": "r²SCAN", "before_relaxation": {"source": "a calculated one, made by putting other elements into a structure from the Materials Project or the Crystallography Open Database and relaxing it with the learned potential PET-OMat", "space_group": "R-3m", "cell": {"a": 4.188, "c": 31.026}, "sites": [["Mg", "3a", 0, 0, 0], ["Au", "3b", 0, 0, 0.5], ["Al", "6c", 0, 0, 0.1968], ["Al", "6c", 0, 0, 0.4148], ["Ge", "6c", 0, 0, 0.281]]}}, "values": {"formation_energy_eV_per_atom": -0.265, "energy_above_hull_meV_per_atom": 0, "cohesive_energy_eV_per_atom": 3.67, "band_gap_eV": 0.0, "states_at_fermi_level_per_eV_per_atom": 0.14, "unenhanced_sommerfeld_coefficient_mJ_per_K2_per_mol_of_atoms": 0.33, "density_g_per_cm3": 5.14, "volume_Å3_per_atom": 19.18, "magnetic_order": "none", "formation_energy_with_spin_orbit_eV_per_atom": -0.284, "band_gap_with_spin_orbit_eV": 0.0, "states_at_fermi_level_with_spin_orbit_per_eV_per_atom": 0.14, "dimensions_of_bonding": 3, "is_polar": false, "nearest_neighbours_Å": {"Al–Ge": 2.56, "Au–Al": 2.56, "Mg–Ge": 2.9}, "neighbours": {"Mg": "6 Ge at 2.90 Å [octahedron]", "Au": "8 Al (6 at 2.56 and 2 at 2.62 Å) [cube]", "Al1": "3 Au at 2.56 Å, 1 Ge at 2.61 Å and 6 Al (3 at 2.94 and 3 at 3.01 Å)", "Al2": "3 Ge at 2.56 Å, 1 Au at 2.62 Å and 3 Al at 2.94 Å", "Ge": "4 Al (3 at 2.56 and 1 at 2.61 Å) and 3 Mg at 2.90 Å"}, "shortest_distances_of_other_pairs_Å": {"Mg–Al": 3.49}, "lowest_mixture_of_other_formulas": [{"formula": "MgAl2Ge2", "space_group": "P-3m1", "share_of_atoms": 0.625, "formation_energy_eV_per_atom": -0.13, "structure_is_from": "the Materials Project"}, {"formula": "AuAl2", "space_group": "Fm-3m", "share_of_atoms": 0.375, "formation_energy_eV_per_atom": -0.483, "structure_is_from": "the Materials Project"}], "energy_above_that_mixture_meV_per_atom": -3}, "notes_on_the_results": {"notes": ["No moments survive from a start with parallel spins."]}, "run_times": {"relaxation_and_ground_state": ["The learned potential PET-MAD, first guess at the structure, which DFT may not use (8 atoms): 18 s on 4 vCPUs (AMD EPYC).", "Our DFT code, r²SCAN single point, 4 runs (8 atoms): from 8 s (338 k-points, light settings) to 15 s (338 k-points, spin-polarised, light settings) on 4 vCPUs (AMD EPYC), summing to 46 s.", "Our DFT code, r²SCAN relaxation (8 atoms, 338 k-points, 6 steps): 4 s on 16 vCPUs (AMD EPYC).", "Our DFT code, r²SCAN single point with band energies (8 atoms, 392 k-points, bands at 180 k-points): 10 s on 16 vCPUs (AMD EPYC).", "Our DFT code, r²SCAN single point with density of states (8 atoms, 121 k-points, 968-point k-mesh for the density of states): 13 s on 4 vCPUs (AMD EPYC).", "Our DFT code, r²SCAN+SOC single point with density of states (8 atoms, 121 k-points, 968-point k-mesh for the density of states): 12 s on 16 vCPUs (AMD EPYC).", "Together these used 12 vCPU-minutes."]}}